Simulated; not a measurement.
{"series": "infrared bands: dissociative adsorption, as the site's atoms change (reaction: SiH₄(g) → SiH₃* + H*; crystal: Si; face: (001)-2×1; cover of the other sites: none; site: neighbouring atoms of two dimers in one row)", "what_changes": "the site's atoms", "about": "These values are gathered from the members' own records, and the series may have further members that aren't given here. A pair of members is compared in the methods that have both. The methods disagree on it if two put it in opposite orders, each by more than any stated margin, and it's otherwise too close to tell if one is within that margin. Signs are counted likewise. A percentage is null where the mean size is within the margin. Agreement between methods doesn't show that they're right.", "quantities": [{"quantity": "the harmonic wavenumber of the mean M–H stretch of MH₃, after the step, in cm⁻¹", "methods_and_checks": ["Plane-wave PAW DFT on slabs in VASP 6.6.1, with each method's force constants at its own minimum, for the atoms around the named group alone. In the quantity's name, M stands for an added group's central atom, A for one of the face's own atoms other than C, N, O or a chalcogen, and Hal for a halogen. A mean is over r²SCAN+rVV10's modes of that motion, by our code's assignment, whatever their phase or intensity, so neither it nor a highest mode need be where a member's band peaks. The other methods' modes are matched to those. Anharmonicity, which these values lack, lowers a stretch of H by about 4%, or more if it's hydrogen-bonded. Against 31 measured bands of groups on semiconductors, r²SCAN+rVV10's wavenumbers (with anharmonicity for stretches of H, and otherwise harmonic) are a median 0.6% off, or 12 cm⁻¹, with 12 too high. 30 are within 6%, and the worst is 7% off. Of 23 differences of 20 cm⁻¹ or more between like bands, 23 have the right sign, and their median error is 30%. That passed our marks, which were a median of 2.5%, nine in ten within 6%, four signs in five, and differences to 50%."], "members": [{"member": "at neighbouring atoms of two dimers in one row (bare Ge and bare Ge)", "note": "Here it's the mean Si–H stretch of SiH₃ on Ge.", "r²SCAN+rVV10": 2221.0, "rev-vdW-DF2": 2148.0, "PBEsol": 2155.0}, {"member": "at neighbouring atoms of two dimers in one row (bare Si and bare Ge)", "note": "Here it's the mean Si–H stretch of SiH₃ on Ge.", "r²SCAN+rVV10": 2221.0, "rev-vdW-DF2": 2148.0, "PBEsol": 2154.0}], "agreement": {"margin": 10.0, "all methods": {"on_each_member's_sign": {"agree": 2, "disagree": 0}, "on_each_pair's_order": {"agree": 0, "disagree": 0, "too_close_to_tell": 1}}, "rev-vdW-DF2 against r²SCAN+rVV10": {"on_each_member's_sign": {"agree": 2, "disagree": 0}, "on_each_pair's_order": {"agree": 0, "disagree": 0, "too_close_to_tell": 1}, "mean_difference": -73.0, "mean_absolute_difference_as_percent_of_the_mean_size": 3.3, "mean_absolute_difference_in_changes_between_members_as_percent_of_their_mean_size": null}, "PBEsol against r²SCAN+rVV10": {"on_each_member's_sign": {"agree": 2, "disagree": 0}, "on_each_pair's_order": {"agree": 0, "disagree": 0, "too_close_to_tell": 1}, "mean_difference": -66.5, "mean_absolute_difference_as_percent_of_the_mean_size": 3.0, "mean_absolute_difference_in_changes_between_members_as_percent_of_their_mean_size": null}}}, {"quantity": "the harmonic wavenumber of the mean A–H stretch of AH, after the step, in cm⁻¹", "methods_and_checks": ["Plane-wave PAW DFT on slabs in VASP 6.6.1, with each method's force constants at its own minimum, for the atoms around the named group alone. In the quantity's name, M stands for an added group's central atom, A for one of the face's own atoms other than C, N, O or a chalcogen, and Hal for a halogen. A mean is over r²SCAN+rVV10's modes of that motion, by our code's assignment, whatever their phase or intensity, so neither it nor a highest mode need be where a member's band peaks. The other methods' modes are matched to those. Anharmonicity, which these values lack, lowers a stretch of H by about 4%, or more if it's hydrogen-bonded. Against 31 measured bands of groups on semiconductors, r²SCAN+rVV10's wavenumbers (with anharmonicity for stretches of H, and otherwise harmonic) are a median 0.6% off, or 12 cm⁻¹, with 12 too high. 30 are within 6%, and the worst is 7% off. Of 23 differences of 20 cm⁻¹ or more between like bands, 23 have the right sign, and their median error is 30%. That passed our marks, which were a median of 2.5%, nine in ten within 6%, four signs in five, and differences to 50%."], "members": [{"member": "at neighbouring atoms of two dimers in one row (bare Ge and bare Ge)", "note": "Here it's the mean Ge–H stretch of GeH on three Si.", "r²SCAN+rVV10": 2059.0, "rev-vdW-DF2": 1959.0, "PBEsol": 1990.0}, {"member": "at neighbouring atoms of two dimers in one row (bare Si and bare Ge)", "note": "Here it's the mean Si–H stretch of SiH on three Si.", "r²SCAN+rVV10": 2148.0, "rev-vdW-DF2": 2065.0, "PBEsol": 2078.0}], "agreement": {"margin": 10.0, "all methods": {"on_each_member's_sign": {"agree": 2, "disagree": 0}, "on_each_pair's_order": {"agree": 1, "disagree": 0}}, "rev-vdW-DF2 against r²SCAN+rVV10": {"on_each_member's_sign": {"agree": 2, "disagree": 0}, "on_each_pair's_order": {"agree": 1, "disagree": 0}, "mean_difference": -91.5, "mean_absolute_difference_as_percent_of_the_mean_size": 4.3, "mean_absolute_difference_in_changes_between_members_as_percent_of_their_mean_size": 19.1}, "PBEsol against r²SCAN+rVV10": {"on_each_member's_sign": {"agree": 2, "disagree": 0}, "on_each_pair's_order": {"agree": 1, "disagree": 0}, "mean_difference": -69.5, "mean_absolute_difference_as_percent_of_the_mean_size": 3.3, "mean_absolute_difference_in_changes_between_members_as_percent_of_their_mean_size": 1.1}}}, {"quantity": "the harmonic wavenumber of the mean umbrella of MH₃, after the step, in cm⁻¹", "methods_and_checks": ["Plane-wave PAW DFT on slabs in VASP 6.6.1, with each method's force constants at its own minimum, for the atoms around the named group alone. In the quantity's name, M stands for an added group's central atom, A for one of the face's own atoms other than C, N, O or a chalcogen, and Hal for a halogen. A mean is over r²SCAN+rVV10's modes of that motion, by our code's assignment, whatever their phase or intensity, so neither it nor a highest mode need be where a member's band peaks. The other methods' modes are matched to those. Anharmonicity, which these values lack, lowers a stretch of H by about 4%, or more if it's hydrogen-bonded. Against 31 measured bands of groups on semiconductors, r²SCAN+rVV10's wavenumbers (with anharmonicity for stretches of H, and otherwise harmonic) are a median 0.6% off, or 12 cm⁻¹, with 12 too high. 30 are within 6%, and the worst is 7% off. Of 23 differences of 20 cm⁻¹ or more between like bands, 23 have the right sign, and their median error is 30%. That passed our marks, which were a median of 2.5%, nine in ten within 6%, four signs in five, and differences to 50%."], "members": [{"member": "at neighbouring atoms of two dimers in one row (bare Ge and bare Ge)", "note": "Here it's the mean umbrella of SiH₃ on Ge.", "r²SCAN+rVV10": 850.0, "rev-vdW-DF2": 821.0, "PBEsol": 798.0}, {"member": "at neighbouring atoms of two dimers in one row (bare Si and bare Ge)", "note": "Here it's the mean umbrella of SiH₃ on Ge.", "r²SCAN+rVV10": 850.0, "rev-vdW-DF2": 821.0, "PBEsol": 798.0}], "agreement": {"margin": 10.0, "all methods": {"on_each_member's_sign": {"agree": 2, "disagree": 0}, "on_each_pair's_order": {"agree": 0, "disagree": 0, "too_close_to_tell": 1}}, "rev-vdW-DF2 against r²SCAN+rVV10": {"on_each_member's_sign": {"agree": 2, "disagree": 0}, "on_each_pair's_order": {"agree": 0, "disagree": 0, "too_close_to_tell": 1}, "mean_difference": -29.0, "mean_absolute_difference_as_percent_of_the_mean_size": 3.4, "mean_absolute_difference_in_changes_between_members_as_percent_of_their_mean_size": null}, "PBEsol against r²SCAN+rVV10": {"on_each_member's_sign": {"agree": 2, "disagree": 0}, "on_each_pair's_order": {"agree": 0, "disagree": 0, "too_close_to_tell": 1}, "mean_difference": -52.0, "mean_absolute_difference_as_percent_of_the_mean_size": 6.1, "mean_absolute_difference_in_changes_between_members_as_percent_of_their_mean_size": null}}}, {"quantity": "the harmonic wavenumber of the highest heavy-atom stretch of MH₃, after the step, in cm⁻¹", "methods_and_checks": ["Plane-wave PAW DFT on slabs in VASP 6.6.1, with each method's force constants at its own minimum, for the atoms around the named group alone. In the quantity's name, M stands for an added group's central atom, A for one of the face's own atoms other than C, N, O or a chalcogen, and Hal for a halogen. A mean is over r²SCAN+rVV10's modes of that motion, by our code's assignment, whatever their phase or intensity, so neither it nor a highest mode need be where a member's band peaks. The other methods' modes are matched to those. Anharmonicity, which these values lack, lowers a stretch of H by about 4%, or more if it's hydrogen-bonded. Against 31 measured bands of groups on semiconductors, r²SCAN+rVV10's wavenumbers (with anharmonicity for stretches of H, and otherwise harmonic) are a median 0.6% off, or 12 cm⁻¹, with 12 too high. 30 are within 6%, and the worst is 7% off. Of 23 differences of 20 cm⁻¹ or more between like bands, 23 have the right sign, and their median error is 30%. That passed our marks, which were a median of 2.5%, nine in ten within 6%, four signs in five, and differences to 50%."], "members": [{"member": "at neighbouring atoms of two dimers in one row (bare Ge and bare Ge)", "note": "Here it's the highest heavy-atom stretch of SiH₃ on Ge.", "r²SCAN+rVV10": 352.0, "rev-vdW-DF2": 338.0, "PBEsol": 343.0}, {"member": "at neighbouring atoms of two dimers in one row (bare Si and bare Ge)", "note": "Here it's the highest heavy-atom stretch of SiH₃ on Ge.", "r²SCAN+rVV10": 352.0, "rev-vdW-DF2": 337.0, "PBEsol": 342.0}], "agreement": {"margin": 10.0, "all methods": {"on_each_member's_sign": {"agree": 2, "disagree": 0}, "on_each_pair's_order": {"agree": 0, "disagree": 0, "too_close_to_tell": 1}}, "rev-vdW-DF2 against r²SCAN+rVV10": {"on_each_member's_sign": {"agree": 2, "disagree": 0}, "on_each_pair's_order": {"agree": 0, "disagree": 0, "too_close_to_tell": 1}, "mean_difference": -14.5, "mean_absolute_difference_as_percent_of_the_mean_size": 4.1, "mean_absolute_difference_in_changes_between_members_as_percent_of_their_mean_size": null}, "PBEsol against r²SCAN+rVV10": {"on_each_member's_sign": {"agree": 2, "disagree": 0}, "on_each_pair's_order": {"agree": 0, "disagree": 0, "too_close_to_tell": 1}, "mean_difference": -9.5, "mean_absolute_difference_as_percent_of_the_mean_size": 2.7, "mean_absolute_difference_in_changes_between_members_as_percent_of_their_mean_size": null}}}]}